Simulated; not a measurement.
{"formula": "SrVO3Cl", "space_group": "Pnma", "property": "refractive index and optical absorption", "method": {"name": "r²SCAN by independent particles, moved to HSE06's gap, without excitons, local fields, phonons or spin–orbit coupling", "program": "dft", "known_error": "In our tests on 54 crystals with direct gaps over 1.2 eV, it missed the refractive index measured below the gap by 3% on average, while Abbe numbers were about a quarter too high, and absorption near the edge was often only half the measured."}, "notes": ["The onsets share the error of HSE06's gap. In our tests on 25 oxides of early transition metals to which it gave 2 to 4 eV, HSE06 missed the measured gap, mostly an edge of absorption, by 0.4 eV on average, and was usually too wide.", "The remaining notes are on the crystal's structure and ground state.", "In our tests on thirteen oxides of pentavalent V, the gap in r²SCAN was from 13% narrower than the measured one to 30% wider, and more often wider."], "values": {"refractive_index_at_long_wavelengths": 2.01, "electronic_permittivity": 4.05, "refractive_index_at_589_nm": 2.07, "refractive_index_at_589_nm_by_polarisation": {"along a": 2.0, "along b": 2.15, "along c": 2.07}, "birefringence_at_long_wavelengths": 0.123, "birefringence_at_589_nm": 0.149, "abbe_number": 23, "onset_of_direct_absorption_at_1_per_μm_eV": 3.55, "onset_above_band_gap_eV": 0.12, "onset_of_direct_absorption_at_10_per_μm_eV": 4.59, "direct_absorption_at_589_nm_per_μm": 0, "efficiency_of_an_ideal_solar_cell_0.5_μm_thick_by_direct_absorption_percent": 0.9}, "structure": {"cell": {"a": 10.11, "b": 5.254, "c": 6.965}, "sites": [["Sr", "4c", 0.1921, 0.25, 0.0967], ["V", "4c", 0.0416, 0.25, 0.5544], ["O", "4c", 0.1409, 0.25, 0.7346], ["O", "8d", 0.0996, 0.5075, 0.4047], ["Cl", "4c", 0.393, 0.25, 0.4321]], "relaxed_in": "r²SCAN", "starting_structure": "a calculated one from the Materials Project"}, "ground_state": {"method": "r²SCAN", "program": "dft", "energy_above_hull_meV_per_atom": 0, "magnetic_order": "none"}, "notes_on_the_results": {"notes": ["Every transition is moved up by 1.11 eV, which makes the least direct gap 3.43 eV, as in HSE06. That is also its band gap.", "The transition across r²SCAN's least direct gap, at Γ, is forbidden or nearly so: its Kane energy 2|p|²/m is under 0.01 eV. The first transition at that point whose mean Kane energy is 1 eV or more lies 1.30 eV higher.", "Some polarisation reaches 1 per μm at 3.49 eV, and at 3.83 eV all of them do, a spread of 0.33 eV. By axis, it is first reached at 3.83 eV along a, 3.49 eV along b and 3.79 eV along c. In between, the strongest absorption falls back to 0.91 per μm, at 3.77 eV.", "Up to 10 eV, the mean ε₂, smoothed, has peaks of 3.3 at 5.5 eV, 3.8 at 6.4 eV, 4.4 at 7.8 eV and 4.1 at 8.5 eV."]}, "run_times": {"this_property": ["HSE06 single point (24 atoms, 32 k-points): 30 s on 16 vCPUs (AMD EPYC).", "r²SCAN single point with independent-particle optics, 2 runs (24 atoms, 48 k-points): 47 s (1 k-point for the optics, 76 empty bands) and 13 min (117 empty bands) on 4 vCPUs (AMD EPYC).", "Together these used 62 vCPU-minutes."]}}